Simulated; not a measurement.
{"formula": "Y4CuIn", "space_group": "P2_1/m", "property": "plasma frequency and Fermi velocity", "method": {"name": "r²SCAN", "program": "The DFT code and BoltzTraP2 26.3.1", "known_error": "In our tests on 28 metals, its plasma frequencies missed the measured ones by 13% in the median and were mostly too high, most of all in the magnets Fe and FeSn, at 1.7 and 2.6 times the measured."}, "notes": ["BoltzTraP2 interpolated the bands from 512 irreducible k-points. The sums over the Fermi surface are at 300 K, without spin–orbit coupling. The plasma frequency is Drude's, unscreened. All electrons are taken to have one mean free path λ, which isn't calculated. Correlations that make electrons heavier are left out."], "structure": {"cell": {"a": 5.305, "b": 7.133, "c": 8.69, "beta": 99.55}, "sites": [["Y", "2e", 0.1438, 0.25, 0.0479], ["Y", "2e", 0.7863, 0.25, 0.6279], ["Y", "4f", 0.3225, 0.5158, 0.7451], ["Cu", "2e", 0.6321, 0.25, 0.9474], ["In", "2e", 0.2271, 0.25, 0.4165]], "relaxed_in": "r²SCAN", "starting_structure": "a calculated one from the Alexandria database"}, "values": {"plasma_frequency_eV": 1.67, "rms_fermi_velocity_1e5_m_per_s": 2.14, "resistivity_times_mean_free_path_1e-16_ohm_m2": 42.3, "lowest_plasma_frequency_eV": 1.52, "highest_plasma_frequency_eV": 1.84, "resistivity_times_mean_free_path_along_best_axis_1e-16_ohm_m2": 35.9, "resistivity_times_mean_free_path_along_worst_axis_1e-16_ohm_m2": 50.6}, "ground_state": {"method": "r²SCAN", "program": "dft", "energy_above_hull_meV_per_atom": 53, "magnetic_order": "none"}, "notes_on_the_results": {"notes": ["The plasma frequency is 1.84 eV at 20° from a, 1.62 along b and 1.52 at 20° from the normal to the ab plane, with a root mean square of 1.67. On their own k-mesh, these sums have 0.63 states per eV and atom at the Fermi level.", "The resistivity times λ is 35.9 × 10⁻¹⁶ Ω m² at 25° from a, 42.8 along b and 50.6 along [101], with a harmonic mean of 42.3."]}, "run_times": {"this_property": ["r²SCAN single point with band energies, 5 runs (12 atoms, 144 k-points): from 16 s (bands at 84 k-points) to 34 s (bands at 512 k-points) on 16 vCPUs (AMD EPYC), summing to 2.1 min.", "BoltzTraP2, band interpolation and Boltzmann transport, 3 runs (12 atoms, 8 bands): from 3 s (84 irreducible k-points) to 4 s (512 irreducible k-points) on 4 vCPUs (AMD EPYC), summing to 10 s.", "Together these used 34 vCPU-minutes."]}}